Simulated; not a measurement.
{"formula": "C12H12Cu3N8", "space_group": "P-1", "property": "magnetic ground state among collinear orders", "method": {"name": "r²SCAN+rVV10", "program": "dft", "known_error": "On insulators without a U in our tests, it told rightly whether a magnet has a net moment or is an antiferromagnet in 124 of 135, missed measured ordered moments by 0.4 μB on average, and gave an order to 9 of 22 that really have none. Its competing phases and elements may have used one too. Put on one zero, their energies agreed within 0.13 meV per atom in nine of ten, but about one magnetic run in fifty ended in another state."}, "notes": ["The moments are spins alone, and a site's is that within a sphere whose radius is about 0.4 of its atom's shortest bond.", "A label such as Cu3 counts that element's sites, in the structure's order.", "Without a U, the gap in r²SCAN+rVV10 of a compound with moments on an open d shell can be several times too narrow."], "caution": "Some of these results are doubtful; see the notes after them.", "structure": {"cell": {"a": 5.426, "b": 6.462, "c": 10.017, "alpha": 105.51, "beta": 89.34, "gamma": 90.46}, "sites": [["Cu", "1a", 0, 0, 0], ["Cu", "1c", 0, 0.5, 0], ["Cu", "1f", 0.5, 0, 0.5], ["C", "2i", 0.0467, 0.4205, 0.7025], ["C", "2i", 0.0708, 0.6952, 0.4141], ["C", "2i", 0.2195, 0.9525, 0.7384], ["C", "2i", 0.2817, 0.7248, 0.236], ["C", "2i", 0.453, 0.8039, 0.8592], ["C", "2i", 0.435, 0.213, 0.2668], ["N", "2i", 0.0888, 0.5979, 0.1839], ["N", "2i", 0.2336, 0.9105, 0.8622], ["N", "2i", 0.2782, 0.7884, 0.3748], ["N", "2i", 0.4155, 0.8819, 0.6574], ["H", "2i", 0.0234, 0.7146, 0.5213], ["H", "2i", 0.0668, 0.0339, 0.7078], ["H", "2i", 0.217, 0.5101, 0.7127], ["H", "2i", 0.2623, 0.287, 0.3065], ["H", "2i", 0.4238, 0.7703, 0.173], ["H", "2i", 0.4856, 0.253, 0.0551]], "relaxed_in": "r²SCAN+rVV10", "starting_structure": "a measured one from the Crystallography Open Database"}, "values": {"magnetic_order": "ferromagnetic", "kind_of_order_is_decided_in_this_method": false, "net_moment_μB_per_formula_unit": 1.0, "magnetisation_T": 0.034, "site_moments_μB": {"Cu3": 0.64, "N3": 0.06, "N4": 0.06}}, "ground_state": {"method": "r²SCAN+rVV10", "program": "dft", "energy_above_hull_meV_per_atom": 207}, "notes_on_the_results": {"notes": ["The lowest orders that were compared lie within 1 meV per magnetic atom of each other, so in this method the crystal would order only below about 10 K, if at all, unless other pairs of spins couple more strongly.", "Its volume ends 6% smaller than in the measured structure from which it began. The calculation leaves out thermal and zero-point expansion.", "The magnetic order is undecided, since the lowest states are too close to rank with confidence. One of them has opposed spins and no net moment, and the values are for another.", "This is the lowest state found from nine collinear starts. With the full k-points, and relaxed only where that promised a gain, the best other state, in which the share of Cu3–Cu3 pairs that are opposed is none at 5.43 Å, all at 6.46 Å and none at 10.02 Å, lies within 0.1 meV per magnetic atom of it. The atoms that count as magnetic here are 1/3 of the Cu."]}}